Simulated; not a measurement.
{"formula": "La2GeS", "space_group": "R-3m", "property": "orbital make-up of the electronic states", "method": {"name": "r²SCAN+rVV10, with Löwdin's projections of the states", "program": "our DFT code", "known_error": "In our tests on 61 crystals, our DFT code and VASP agreed within 0.05 eV on a centre and 1 point on a share nine times in ten, but another choice of orbitals often changes a share by 10 to 60% of itself, and typically moves a centre by 0.1 eV, or by 0.3 for an early metal's d and 0.7 for a metal's p."}, "notes": ["Our DFT code projects the states on free atoms' orbitals, made orthogonal by Löwdin's method, and our own script averages over energy, so counts and shares are approximate.", "A shell's centre is the mean energy of the middle 80% of its filled states, over all its element's atoms, and its marks are the means around their 10% and 90% points. Its count includes its share of the bonds, so a formally empty shell has one too.", "Energies are from the Fermi level, and states are counted down to −12 eV, or −17 for La 5d, Ge 4s, Ge 4p and S 3p. A shell may have gaps between its marks, so its centre is a mean and needn't be a level. Weight in a distant band can pull a mark far out, and the centre too.", "Densities of states are of both spins, and are converged to about 5%, except beside narrow peaks and in dips. Those at the Fermi level are averaged over about 0.1 eV, so beside a steep edge they take in its tail.", "The rest of the states lies in shells that aren't named, such as most elements' outer s, or in no orbital, as between the atoms. Most metals' empty p shells aren't projected on, so their neighbours' counts and shares take in part of that weight.", "The d shell of La is wide enough to take in part of the neighbours' states, so its weight in the filled states and at the Fermi level can be too high.", "The f shell of La is empty in the free atom, so its count is mixed in from other states, and its weight in the filled states and at the Fermi level depends much on the projection."], "structure": {"cell": {"a": 4.318, "c": 20.967}, "sites": [["La", "6c", 0, 0, 0.2501], ["Ge", "3a", 0, 0, 0], ["S", "3b", 0, 0, 0.5]], "relaxed_in": "r²SCAN+rVV10", "starting_structure": "a calculated one from the Alexandria database"}, "values": {"filled_shells": {"La 5d": {"electrons_per_atom": 2.0, "centre_eV": null, "lower_mark_eV": null, "upper_mark_eV": -0.4}, "La 4f": {"electrons_per_atom": 0.1, "centre_eV": -1.48, "lower_mark_eV": -4.3, "upper_mark_eV": -0.2}, "Ge 4s": {"electrons_per_atom": 1.4, "centre_eV": -7.14, "lower_mark_eV": -7.3, "upper_mark_eV": -6.5}, "Ge 4p": {"electrons_per_atom": 3.1, "centre_eV": -0.85, "lower_mark_eV": -2.7, "upper_mark_eV": -0.3}, "S 3p": {"electrons_per_atom": 4.7, "centre_eV": -3.74, "lower_mark_eV": -4.2, "upper_mark_eV": -3.2}}, "states_at_the_fermi_level_per_eV_per_atom": 0.23, "mean_states_per_eV_per_atom_in_ranges_from_the_fermi_level": {"−1.5 to 0 eV": 0.99, "−0.3 to 0 eV": 0.45, "0 to 0.3 eV": 0.16, "0 to 1.5 eV": 0.37}, "shares_at_the_fermi_level_percent": {"Ge 4p": 43, "La 5d": 39, "La 4f": 10, "S 3p": 6, "the rest": 2}, "states_at_the_fermi_level_per_eV_per_atom_of_its_element": {"La 5d": 0.18, "La 4f": 0.046, "Ge 4s": 0.0, "Ge 4p": 0.39, "S 3p": 0.05}}, "ground_state": {"method": "r²SCAN+rVV10", "program": "our DFT code", "energy_above_hull_meV_per_atom": 37, "magnetic_order": "none"}, "notes_on_the_results": {"notes": ["Part of La 5d lies far down, among the s bands, which pull its lower mark down to −7.8 eV, and can pull its centre too, which comes out at −2.19 eV, so neither is given as a value.", "Within 1.5 eV of the Fermi level the density of states, per eV and atom and averaged over about 0.1 eV, is highest (1.56) at −0.85 eV. It stays above half of that from −1.33 to −0.28 eV. Within 1.5 eV of the Fermi level it is lowest (0.15) at +0.15 eV.", "The remaining notes are on the crystal's structure and ground state.", "The crystal lies 37 meV per atom above another structure of this formula, one from Alexandria in space group I4_1/amd."]}, "run_times": {"this_property": ["Our DFT code, r²SCAN+rVV10 single point with density of states (4 atoms, 10×10×10 k-mesh, 18×18×18 k-mesh for the density of states): 9 s on 16 vCPUs (AMD EPYC)."]}}